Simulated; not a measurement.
{"material": "β-In₀.₅Ga₁.₅O₃/β-Al₀.₅In₀.₅GaO₃ on β-In₀.₅Ga₁.₅O₃(010)", "family": "junctions of β-Ga₂O₃'s alloys", "design": {"substrate": "beta-In0.5Ga1.5O3", "face": "010", "first": "beta-In0.5Ga1.5O3", "second": "beta-Al0.5In0.5GaO3"}, "junction": "β-In₀.₅Ga₁.₅O₃/β-Al₀.₅In₀.₅GaO₃ on β-In₀.₅Ga₁.₅O₃(010)", "structure": "β-gallia", "substrate": "β-In₀.₅Ga₁.₅O₃", "face": "(010)", "method": {"program": "dft", "version": "0.2.0 for most permittivities and relaxations of superlattices", "settings": "PAW at 520 eV. Each layer is relaxed in r²SCAN as a strained bulk crystal. Its band edges are those of a dielectric-dependent hybrid, which is PBE0 with its share of exact exchange set once to the inverse of the layer's electronic permittivity in r²SCAN. r²SCAN adds the shifts from a finer k-mesh and from spin–orbit coupling. The potentials at the atoms of an r²SCAN superlattice line up the two layers, whose middles are held while the interfaces relax, and the barriers are the mean of its two interfaces'."}, "check_against_measurements": {"summary": "The barrier for electrons was compared with 10 measured junctions of β-(Al,Ga)₂O₃ on β-Ga₂O₃ (Bhuiyan et al., 2020, 2021 and 2023; Wakabayashi et al., 2018), each a valence offset from photoemission plus measured gaps, with up to 52% Al, which was rounded to eighths. Its mean error was 0.07 eV in a value and 0.12 eV in a change between two junctions, but nine of the ten come from one laboratory and are uncertain by 0.15 to 0.2 eV, and four are on (100), which isn't offered here since its calculated value depends by up to 0.2 eV on where the alloy's cell is cut. The barrier for holes, on which the type of alignment rests, failed its check, and the face's effect, alloys with In or more Al, other substrates and the gaps are unchecked.", "properties": {"barrier for electrons": {"bar": "met", "least_change_taken_as_resolved": "0.2 eV"}}, "failed": {"barrier for holes": "an error in a change of 0.133 eV, against a bar of 0.06 and 0.125 for predicting no change"}}, "warnings": "An alloy is one small ordered cell, the interfaces are undoped, and the atoms don't vibrate. Whether a layer could be grown, or would relax its strain, separate or take another structure, is untested.", "definitions": "The barrier for electrons is the second layer's conduction edge less the first's, and that for holes is the first's valence edge less the second's. Of the four methods, the last is the result, and the only one that the check against measurements speaks of. The substrate only sets the lattice in the plane. Strain is positive under tension, against a lattice that in an alloy is interpolated linearly between calculated ones.", "barriers_from_the_first_layer_into_the_second_eV": {"r²SCAN": {"electrons": 0.352, "holes": -0.212}, "HSE06": {"electrons": 0.315, "holes": -0.214}, "dielectric-dependent hybrid": {"electrons": 0.371, "holes": -0.115}, "that hybrid with spin–orbit coupling": {"electrons": 0.371, "holes": -0.115}}, "calculated_alignment": "staggered (type II)", "layers": [{"material": "β-In₀.₅Ga₁.₅O₃", "is_an_ordered_model_of_an_alloy": true, "strains_along_the_cell_vectors_in_the_plane_percent": [0.0, 0.0], "principal_strains_in_the_plane_percent": [0.0, 0.0], "strain_along_the_growth_percent": 0.15, "mean_bonds_A": {"In–O": 2.15, "Ga–O": 2.029, "Ga–O in tetrahedra": 1.851}, "electronic_permittivity_r2scan": 3.85, "share_of_exact_exchange": 0.26, "orbitals_of_the_edges_r2scan": {"valence": {"O 2p": 0.986, "Ga 3d": 0.011}, "conduction": {"O 2s": 0.296, "O 2p": 0.023, "In 5s": 0.194, "Ga 4s": 0.474, "Ga 4p": 0.01}}, "gap_eV": {"r²SCAN": 2.48, "HSE06": 3.59, "dielectric-dependent hybrid": 4.399, "that hybrid with spin–orbit coupling": 4.401}, "structure_before_relaxing_A": {"symbols": ["O", "O", "O", "O", "O", "O", "O", "O", "O", "O", "O", "O", "In", "In", "Ga", "Ga", "Ga", "Ga", "Ga", "Ga"], "cell": [[5.914, 0.0, 0.0], [-2.803659, 12.302578, 0.0], [0.0, 0.0, 3.133]], "positions": [[0.187936, 2.029925, 0.0], [2.844549, 2.128346, 0.0], [0.129283, 6.102079, 0.0], [2.981058, 6.200499, 0.0], [0.265792, 10.174232, 0.0], [2.922405, 10.272652, 0.0], [4.382887, 0.04921, 1.5665], [1.667622, 4.022943, 1.5665], [4.324234, 4.121364, 1.5665], [-1.213893, 8.181214, 1.5665], [1.44272, 8.279635, 1.5665], [-1.272546, 12.253367, 1.5665], [3.10376, 4.182876, 0.0], [0.006581, 8.119701, 0.0], [1.408411, 1.968412, 1.5665], [1.70193, 10.334165, 1.5665], [4.449301, 1.107232, 0.0], [-1.33896, 11.195346, 0.0], [0.06287, 5.044057, 1.5665], [3.047471, 7.258521, 1.5665]]}, "structure_after_relaxing_A": {"symbols": ["O", "O", "O", "O", "O", "O", "O", "O", "O", "O", "O", "O", "In", "In", "Ga", "Ga", "Ga", "Ga", "Ga", "Ga"], "cell": [[5.914, 0.0, 0.0], [-2.803659, 12.302578, 0.0], [0.0, 0.0, 3.137597]], "positions": [[0.170061, 1.888547, -0.0], [2.790855, 1.981729, 0.0], [0.14617, 5.973282, 0.0], [2.964171, 6.329296, 0.0], [0.319486, 10.320848, 0.0], [2.94028, 10.414031, -0.0], [4.399977, 0.079452, 1.568798], [1.546366, 3.880806, 1.568798], [4.408834, 4.072004, 1.568798], [-1.298493, 8.230574, 1.568798], [1.563975, 8.421772, 1.568798], [-1.289636, 12.223125, 1.568798], [3.036907, 4.163199, -0.0], [0.073434, 8.139379, 0.0], [1.35342, 1.839714, 1.568798], [1.756921, 10.462864, 1.568798], [4.425716, 1.058387, 0.0], [-1.315375, 11.244191, -0.0], [0.053391, 4.984941, 1.568798], [3.05695, 7.317637, 1.568798]]}}, {"material": "β-Al₀.₅In₀.₅GaO₃", "is_an_ordered_model_of_an_alloy": true, "strains_along_the_cell_vectors_in_the_plane_percent": [0.8, 0.9], "principal_strains_in_the_plane_percent": [0.79, 0.93], "strain_along_the_growth_percent": -0.56, "mean_bonds_A": {"In–O": 2.15, "Al–O": 1.979, "Ga–O in tetrahedra": 1.854}, "electronic_permittivity_r2scan": 3.64, "share_of_exact_exchange": 0.275, "orbitals_of_the_edges_r2scan": {"valence": {"O 2p": 0.985, "Ga 3d": 0.009}, "conduction": {"O 2s": 0.277, "O 2p": 0.082, "In 5s": 0.237, "In 5p": 0.01, "Al 3s": 0.077, "Ga 4s": 0.308, "Ga 4p": 0.006}}, "gap_eV": {"r²SCAN": 2.62, "HSE06": 3.691, "dielectric-dependent hybrid": 4.655, "that hybrid with spin–orbit coupling": 4.656}, "structure_before_relaxing_A": {"symbols": ["O", "O", "O", "O", "O", "O", "O", "O", "O", "O", "O", "O", "In", "In", "Al", "Al", "Ga", "Ga", "Ga", "Ga"], "cell": [[5.914, 0.0, 0.0], [-2.803659, 12.302578, 0.0], [0.0, 0.0, 3.08411]], "positions": [[0.187936, 2.029925, 0.0], [2.844549, 2.128346, 0.0], [0.129283, 6.102079, 0.0], [2.981058, 6.200499, 0.0], [0.265792, 10.174232, 0.0], [2.922405, 10.272652, 0.0], [4.382887, 0.04921, 1.542055], [1.667622, 4.022943, 1.542055], [4.324234, 4.121364, 1.542055], [-1.213893, 8.181214, 1.542055], [1.44272, 8.279635, 1.542055], [-1.272546, 12.253367, 1.542055], [3.10376, 4.182876, 0.0], [0.006581, 8.119701, 0.0], [1.408411, 1.968412, 1.542055], [1.70193, 10.334165, 1.542055], [4.449301, 1.107232, 0.0], [-1.33896, 11.195346, 0.0], [0.06287, 5.044057, 1.542055], [3.047471, 7.258521, 1.542055]]}, "structure_after_relaxing_A": {"symbols": ["O", "O", "O", "O", "O", "O", "O", "O", "O", "O", "O", "O", "In", "In", "Al", "Al", "Ga", "Ga", "Ga", "Ga"], "cell": [[5.914, 0.0, 0.0], [-2.803659, 12.302578, 0.0], [0.0, 0.0, 3.08274]], "positions": [[0.210161, 1.842961, 0.0], [2.764053, 1.952865, -0.0], [0.159831, 5.979766, -0.0], [2.95051, 6.322812, 0.0], [0.346288, 10.349713, 0.0], [2.90018, 10.459616, -0.0], [4.398355, 0.032847, 1.54137], [1.508506, 3.801113, 1.54137], [4.403427, 4.050561, 1.54137], [-1.293086, 8.252017, 1.54137], [1.601835, 8.501465, 1.54137], [-1.288014, 12.269731, 1.54137], [3.010048, 4.139342, -0.0], [0.100293, 8.163236, 0.0], [1.355428, 1.811913, 1.54137], [1.754913, 10.490665, 1.54137], [4.434672, 1.050218, 0.0], [-1.324331, 11.25236, -0.0], [0.050145, 4.958754, 1.54137], [3.060197, 7.343823, 1.54137]]}}], "superlattice": {"thicknesses_A": {"β-Al₀.₅In₀.₅GaO₃": 10.8, "β-In₀.₅Ga₁.₅O₃": 11.0}, "atoms_held": [2, 5, 9, 12, 16, 19, 22, 25, 29, 32, 36, 39, 44, 47, 50, 53, 58, 61, 64, 67, 71, 74, 78, 81, 85, 88, 93, 96, 100, 103, 107, 110, 113, 116, 121, 124, 127, 130, 135, 138], "structure_before_relaxing_A": {"symbols": ["O", "O", "O", "O", "O", "O", "O", "O", "O", "O", "O", "O", "O", "O", "O", "O", "O", "O", "O", "O", "O", "O", "O", "O", "O", "O", "O", "O", "O", "O", "O", "O", "O", "O", "O", "O", "O", "O", "O", "O", "O", "O", "In", "In", "In", "In", "In", "In", "In", "Al", "Al", "Al", "Al", "Al", "Al", "Al", "Ga", "Ga", "Ga", "Ga", "Ga", "Ga", "Ga", "Ga", "Ga", "Ga", "Ga", "Ga", "Ga", "Ga", "O", "O", "O", "O", "O", "O", "O", "O", "O", "O", "O", "O", "O", "O", "O", "O", "O", "O", "O", "O", "O", "O", "O", "O", "O", "O", "O", "O", "O", "O", "O", "O", "O", "O", "O", "O", "O", "O", "O", "O", "O", "O", "In", "In", "In", "In", "In", "In", "In", "Ga", "Ga", "Ga", "Ga", "Ga", "Ga", "Ga", "Ga", "Ga", "Ga", "Ga", "Ga", "Ga", "Ga", "Ga", "Ga", "Ga", "Ga", "Ga", "Ga", "Ga"], "cell": [[5.914, 0.0, 0.0], [-2.803659, 12.302578, 0.0], [0.0, 0.0, 21.77118]], "positions": [[0.210161, 1.842961, 0.0], [0.210161, 1.842961, 3.08274], [0.210161, 1.842961, 6.16548], [0.210161, 1.842961, 9.24822], [2.764053, 1.952865, 3.08274], [2.764053, 1.952865, 6.16548], [2.764053, 1.952865, 9.24822], [0.159831, 5.979766, 0.0], [0.159831, 5.979766, 3.08274], [0.159831, 5.979766, 6.16548], [0.159831, 5.979766, 9.24822], [2.95051, 6.322812, 3.08274], [2.95051, 6.322812, 6.16548], [2.95051, 6.322812, 9.24822], [0.346288, 10.349713, 0.0], [0.346288, 10.349713, 3.08274], [0.346288, 10.349713, 6.16548], [0.346288, 10.349713, 9.24822], [2.90018, 10.459616, 3.08274], [2.90018, 10.459616, 6.16548], [2.90018, 10.459616, 9.24822], [4.398355, 0.032847, 1.54137], [4.398355, 0.032847, 4.62411], [4.398355, 0.032847, 7.70685], [1.508506, 3.801113, 1.54137], [1.508506, 3.801113, 4.62411], [1.508506, 3.801113, 7.70685], [1.508506, 3.801113, 10.78959], [4.403427, 4.050561, 1.54137], [4.403427, 4.050561, 4.62411], [4.403427, 4.050561, 7.70685], [-1.293086, 8.252017, 1.54137], [-1.293086, 8.252017, 4.62411], [-1.293086, 8.252017, 7.70685], [-1.293086, 8.252017, 10.78959], [1.601835, 8.501465, 1.54137], [1.601835, 8.501465, 4.62411], [1.601835, 8.501465, 7.70685], [-1.288014, 12.269731, 1.54137], [-1.288014, 12.269731, 4.62411], [-1.288014, 12.269731, 7.70685], [-1.288014, 12.269731, 10.78959], [3.010048, 4.139342, 0.0], [3.010048, 4.139342, 3.08274], [3.010048, 4.139342, 6.16548], [3.010048, 4.139342, 9.24822], [0.100293, 8.163236, 3.08274], [0.100293, 8.163236, 6.16548], [0.100293, 8.163236, 9.24822], [1.355428, 1.811913, 1.54137], [1.355428, 1.811913, 4.62411], [1.355428, 1.811913, 7.70685], [1.754913, 10.490665, 1.54137], [1.754913, 10.490665, 4.62411], [1.754913, 10.490665, 7.70685], [1.754913, 10.490665, 10.78959], [4.434672, 1.050218, 0.0], [4.434672, 1.050218, 3.08274], [4.434672, 1.050218, 6.16548], [4.434672, 1.050218, 9.24822], [-1.324331, 11.25236, 3.08274], [-1.324331, 11.25236, 6.16548], [-1.324331, 11.25236, 9.24822], [0.050145, 4.958754, 1.54137], [0.050145, 4.958754, 4.62411], [0.050145, 4.958754, 7.70685], [3.060197, 7.343823, 1.54137], [3.060197, 7.343823, 4.62411], [3.060197, 7.343823, 7.70685], [3.060197, 7.343823, 10.78959], [0.170061, 1.888547, 12.358389], [0.170061, 1.888547, 15.495986], [0.170061, 1.888547, 18.633583], [2.790855, 1.981729, 12.358389], [2.790855, 1.981729, 15.495986], [2.790855, 1.981729, 18.633583], [2.790855, 1.981729, 0.0], [0.14617, 5.973282, 12.358389], [0.14617, 5.973282, 15.495986], [0.14617, 5.973282, 18.633583], [2.964171, 6.329296, 12.358389], [2.964171, 6.329296, 15.495986], [2.964171, 6.329296, 18.633583], [2.964171, 6.329296, 0.0], [0.319486, 10.320848, 12.358389], [0.319486, 10.320848, 15.495986], [0.319486, 10.320848, 18.633583], [2.94028, 10.414031, 12.358389], [2.94028, 10.414031, 15.495986], [2.94028, 10.414031, 18.633583], [2.94028, 10.414031, 0.0], [4.399977, 0.079452, 10.78959], [4.399977, 0.079452, 13.927187], [4.399977, 0.079452, 17.064784], [4.399977, 0.079452, 20.202381], [1.546366, 3.880806, 13.927187], [1.546366, 3.880806, 17.064784], [1.546366, 3.880806, 20.202381], [4.408834, 4.072004, 10.78959], [4.408834, 4.072004, 13.927187], [4.408834, 4.072004, 17.064784], [4.408834, 4.072004, 20.202381], [-1.298493, 8.230574, 13.927187], [-1.298493, 8.230574, 17.064784], [-1.298493, 8.230574, 20.202381], [1.563975, 8.421772, 10.78959], [1.563975, 8.421772, 13.927187], [1.563975, 8.421772, 17.064784], [1.563975, 8.421772, 20.202381], [-1.289636, 12.223125, 13.927187], [-1.289636, 12.223125, 17.064784], [-1.289636, 12.223125, 20.202381], [3.036907, 4.163199, 12.358389], [3.036907, 4.163199, 15.495986], [3.036907, 4.163199, 18.633583], [0.073434, 8.139379, 12.358389], [0.073434, 8.139379, 15.495986], [0.073434, 8.139379, 18.633583], [0.073434, 8.139379, 0.0], [1.35342, 1.839714, 10.78959], [1.35342, 1.839714, 13.927187], [1.35342, 1.839714, 17.064784], [1.35342, 1.839714, 20.202381], [1.756921, 10.462864, 13.927187], [1.756921, 10.462864, 17.064784], [1.756921, 10.462864, 20.202381], [4.425716, 1.058387, 12.358389], [4.425716, 1.058387, 15.495986], [4.425716, 1.058387, 18.633583], [-1.315375, 11.244191, 12.358389], [-1.315375, 11.244191, 15.495986], [-1.315375, 11.244191, 18.633583], [-1.315375, 11.244191, 0.0], [0.053391, 4.984941, 10.78959], [0.053391, 4.984941, 13.927187], [0.053391, 4.984941, 17.064784], [0.053391, 4.984941, 20.202381], [3.05695, 7.317637, 13.927187], [3.05695, 7.317637, 17.064784], [3.05695, 7.317637, 20.202381]]}, "structure_after_relaxing_A": {"symbols": ["O", "O", "O", "O", "O", "O", "O", "O", "O", "O", "O", "O", "O", "O", "O", "O", "O", "O", "O", "O", "O", "O", "O", "O", "O", "O", "O", "O", "O", "O", "O", "O", "O", "O", "O", "O", "O", "O", "O", "O", "O", "O", "In", "In", "In", "In", "In", "In", "In", "Al", "Al", "Al", "Al", "Al", "Al", "Al", "Ga", "Ga", "Ga", "Ga", "Ga", "Ga", "Ga", "Ga", "Ga", "Ga", "Ga", "Ga", "Ga", "Ga", "O", "O", "O", "O", "O", "O", "O", "O", "O", "O", "O", "O", "O", "O", "O", "O", "O", "O", "O", "O", "O", "O", "O", "O", "O", "O", "O", "O", "O", "O", "O", "O", "O", "O", "O", "O", "O", "O", "O", "O", "O", "O", "In", "In", "In", "In", "In", "In", "In", "Ga", "Ga", "Ga", "Ga", "Ga", "Ga", "Ga", "Ga", "Ga", "Ga", "Ga", "Ga", "Ga", "Ga", "Ga", "Ga", "Ga", "Ga", "Ga", "Ga", "Ga"], "cell": [[5.914, 0.0, 0.0], [-2.803659, 12.302578, 0.0], [0.0, 0.0, 21.77118]], "positions": [[0.189939, 1.862012, 0.054818], [0.210452, 1.847057, 3.090827], [0.210161, 1.842961, 6.16548], [0.176695, 1.860899, 9.190067], [2.764022, 1.956575, 3.086157], [2.764053, 1.952865, 6.16548], [2.774744, 1.966569, 9.197209], [0.153213, 5.977633, -0.021076], [0.15965, 5.974417, 3.077755], [0.159831, 5.979766, 6.16548], [0.153007, 5.98473, 9.258392], [2.950541, 6.328144, 3.077805], [2.95051, 6.322812, 6.16548], [2.949668, 6.335002, 9.263512], [0.333658, 10.336336, 0.047472], [0.346918, 10.345688, 3.08624], [0.346288, 10.349713, 6.16548], [0.343063, 10.344743, 9.251377], [2.900526, 10.455377, 3.090972], [2.90018, 10.459616, 6.16548], [2.888264, 10.453352, 9.243955], [4.395983, 0.025467, 1.548509], [4.398355, 0.032847, 4.62411], [4.390608, 0.020753, 7.699472], [1.517193, 3.813007, 1.537354], [1.508506, 3.801113, 4.62411], [1.514068, 3.811649, 7.708906], [1.532599, 3.873318, 10.810019], [4.402347, 4.063076, 1.533888], [4.403427, 4.050561, 4.62411], [4.4016, 4.069497, 7.708259], [-1.292067, 8.239766, 1.534083], [-1.293086, 8.252017, 4.62411], [-1.293093, 8.253623, 7.711249], [-1.293103, 8.241823, 10.810837], [1.593348, 8.48947, 1.537363], [1.601835, 8.501465, 4.62411], [1.597945, 8.498442, 7.710054], [-1.285103, 12.276527, 1.548593], [-1.288014, 12.269731, 4.62411], [-1.290617, 12.266028, 7.709542], [-1.289295, 12.228183, 10.797817], [3.022561, 4.149915, -0.019382], [3.012623, 4.150159, 3.079419], [3.010048, 4.139342, 6.16548], [3.021348, 4.154795, 9.258278], [0.097835, 8.152368, 3.079557], [0.100293, 8.163236, 6.16548], [0.094636, 8.157338, 9.260316], [1.371471, 1.823396, 1.565275], [1.355428, 1.811913, 4.62411], [1.366061, 1.816387, 7.689051], [1.740279, 10.479061, 1.565288], [1.754913, 10.490665, 4.62411], [1.750854, 10.48122, 7.69881], [1.73493, 10.480081, 10.778293], [4.428842, 1.053869, 0.016417], [4.436153, 1.05254, 3.084764], [4.434672, 1.050218, 6.16548], [4.4204, 1.03684, 9.237623], [-1.325078, 11.249429, 3.084907], [-1.324331, 11.25236, 6.16548], [-1.333608, 11.233733, 9.241366], [0.053948, 4.961133, 1.52734], [0.050145, 4.958754, 4.62411], [0.054799, 4.963855, 7.71314], [3.056434, 7.341375, 1.527674], [3.060197, 7.343823, 4.62411], [3.060181, 7.342605, 7.712072], [3.052993, 7.346012, 10.816306], [0.156013, 1.879953, 12.35547], [0.170061, 1.888547, 15.495986], [0.170212, 1.88316, 18.640859], [2.786274, 1.974977, 12.36225], [2.790855, 1.981729, 15.495986], [2.78891, 1.976709, 18.636266], [2.776761, 1.966229, 0.047641], [0.145549, 5.987631, 12.374077], [0.14617, 5.973282, 15.495986], [0.146231, 5.97926, 18.628828], [2.957057, 6.333166, 12.368308], [2.964171, 6.329296, 15.495986], [2.96412, 6.323363, 18.628898], [2.957357, 6.325286, -0.020909], [0.330352, 10.335636, 12.305992], [0.319486, 10.320848, 15.495986], [0.322031, 10.325713, 18.636353], [2.906695, 10.437463, 12.300312], [2.94028, 10.414031, 15.495986], [2.940754, 10.419188, 18.640661], [2.920883, 10.439153, 0.055138], [4.396712, 0.036227, 10.796822], [4.394995, 0.074642, 13.930499], [4.399977, 0.079452, 17.064784], [4.402124, 0.087478, 20.208759], [1.542649, 3.877015, 13.930897], [1.546366, 3.880806, 17.064784], [1.536187, 3.867309, 20.197081], [4.409552, 4.061467, 10.810745], [4.409706, 4.073438, 13.931714], [4.408834, 4.072004, 17.064784], [4.409701, 4.059331, 20.195601], [-1.300297, 8.249745, 13.928039], [-1.298493, 8.230574, 17.064784], [-1.299281, 8.243473, 20.195546], [1.588801, 8.493914, 10.80683], [1.570632, 8.432966, 13.929643], [1.563975, 8.421772, 17.064784], [1.574411, 8.435204, 20.197017], [-1.298442, 12.209188, 13.919783], [-1.289636, 12.223125, 17.064784], [-1.291145, 12.214479, 20.208775], [3.032024, 4.156179, 12.370987], [3.036907, 4.163199, 15.495986], [3.034077, 4.152137, 18.630477], [0.085514, 8.15736, 12.367948], [0.073434, 8.139379, 15.495986], [0.076429, 8.150433, 18.630403], [0.087515, 8.153136, -0.01925], [1.329381, 1.829731, 10.780251], [1.349413, 1.82871, 13.919294], [1.35342, 1.839714, 17.064784], [1.334668, 1.826289, 20.225417], [1.770564, 10.467355, 13.910345], [1.756921, 10.462864, 17.064784], [1.776891, 10.476119, 20.225403], [4.414351, 1.037113, 12.351273], [4.425716, 1.058387, 15.495986], [4.423369, 1.056439, 18.634728], [-1.327279, 11.229334, 12.347557], [-1.315375, 11.244191, 15.495986], [-1.312417, 11.245636, 18.63468], [-1.317993, 11.248434, 0.016522], [0.046012, 4.988453, 10.817006], [0.054217, 4.983924, 13.93203], [0.053391, 4.984941, 17.064784], [0.049003, 4.983226, 20.188944], [3.062223, 7.32205, 13.932967], [3.05695, 7.317637, 17.064784], [3.061428, 7.319307, 20.188899]]}}, "run_times": ["r²SCAN relaxation of a strained layer in the DFT code, 2 runs (20 atoms): 26 to 65 s each on 16 vCPUs (AMD EPYC, Intel Xeon).", "r²SCAN bands and permittivity of a strained layer in the DFT code, 2 runs (20 atoms): 91 to 193 s each on 16 vCPUs (AMD EPYC, Intel Xeon).", "r²SCAN, HSE06, dielectric-dependent hybrid and spin–orbit levels of a strained layer in the DFT code, 2 runs (20 atoms): 65 to 113 s each on 16 vCPUs (AMD EPYC, Intel Xeon).", "r²SCAN relaxation of the superlattice (140 atoms): 148 s on 16 vCPUs (AMD EPYC)."]}